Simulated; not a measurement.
{"formula": "Li5AlO4", "space_group": "Pbca", "property": "point defect", "of": {"defect": "Al on Li's site", "site": ["Li", "8c", 0.0992, 0.1445, 0.1269]}, "method": {"name": "r²SCAN supercell at one k-point, searched from several starting structures in PBEsol, corrected for its size, and set against HSE06's band edges", "program": "VASP 6.6.1, with our DFT code for the band edges and the permittivity, and pydefect 0.10.1 for the correction"}, "notes": ["The remaining notes are on the crystal's structure and ground state.", "The gap in r²SCAN is typically 20 to 30% too narrow, by our tests."], "caution": "Some of these results are doubtful; see the notes after them.", "values": {"host_band_gap_eV": 6.63, "stable_charges": [2, 1, 0], "further_charges_may_be_stable": true, "transition_levels": [{"charges": "+2/+1", "above_valence_band_eV": 5.01, "below_conduction_band_eV": 1.62}, {"charges": "+1/0", "above_valence_band_eV": 5.59, "below_conduction_band_eV": 1.03}], "formation_energy_with_fermi_level_at_valence_band_top_eV": {"+2": -6.63, "+1": -1.63, "0": 3.97}, "formation_energy_with_fermi_level_in_mid_gap_eV": -0.01, "growth_for_these_energies": {"favours_the_defect": "most", "chemical_potentials_from_elements_at_0_K_eV": {"Al": -0.25, "Li": -0.16}, "in_equilibrium_with": ["solid LiAlO₂ from the Materials Project", "solid Li₃Al₂ from the Materials Project"]}, "opposite_growth": {"chemical_potentials_from_elements_at_0_K_eV": {"Al": -7.45, "Li": -2.42}, "in_equilibrium_with": ["O₂ gas at 1000 K and 1 bar", "solid Li₂O from the Materials Project"], "adds_to_formation_energy_eV": 4.93}, "unpaired_electrons": {"+2": 0, "+1": 1, "0": 0}, "capture_of_a_carrier": {"charge_before": 1, "captures": "hole", "zero_phonon_line_eV": 5.01, "relaxation_energy_eV": 1.89, "mean_phonon_energy_meV": 72, "huang_rhys_factor": 26.2, "classical_barrier_to_nonradiative_capture_eV": 1.29, "emission_peak_if_radiative_eV": 3.12, "emission_width_at_300_K_eV": 0.93}}, "structure": {"cell": {"a": 8.909, "b": 9.066, "c": 9.032}, "sites": [["Li", "8c", 0.0992, 0.1445, 0.1269], ["Li", "8c", 0.1026, 0.6589, 0.8816], ["Li", "8c", 0.1315, 0.621, 0.1466], ["Li", "8c", 0.1384, 0.1018, 0.3856], ["Li", "8c", 0.1669, 0.6196, 0.6058], ["Al", "8c", 0.1162, 0.123, 0.8559], ["O", "8c", 0.0005, 0.2425, 0.9632], ["O", "8c", 0.0061, 0.5104, 0.7474], ["O", "8c", 0.2321, 0.243, 0.7519], ["O", "8c", 0.2387, 0.038, 0.9855]], "relaxed_in": "r²SCAN", "starting_structure": "a calculated one from the Materials Project"}, "ground_state": {"method": "r²SCAN", "program": "our DFT code", "energy_above_hull_meV_per_atom": 0, "magnetic_order": "none"}, "notes_on_the_results": {"notes": ["Charges from +2 to 0 were calculated, in a supercell of 80 atoms whose images lie 8.9 Å apart. There, at one mean-value k-point, away from Γ, VASP relaxed 13 defect structures with PBEsol, and then, with r²SCAN, the best at each charge that the defect held. A relaxation stops, often at its first step in the second functional, once it is predicted to gain under 4 meV more in the first or 8 meV in the second, and that gain is counted. One that runs out of steps may have up to 50 meV left. The size correction (after Kumagai and Oba) uses a static permittivity of 6.5 to 7.0 by axis. Of three sites it is on the one that is lowest at a charge of +2, by 0.02 and 0.07 eV in PBEsol. Its other charges were started only there, and on another site its levels may differ. Of the five sites that Li has, only three were calculated.", "Aligned by the mean electrostatic potential, HSE06's valence-band top lies 0.83 eV below r²SCAN's, and its conduction-band bottom 0.18 eV above r²SCAN's, whose gap is 5.62 eV with the supercell's settings. Unless it is said below, a deep level stays put while those edges move, so its depth changes by that edge's shift.", "At a charge of +2, it has 4 O at 1.75 to 1.81 Å, where Li had 4 O at 1.93 to 2.03 Å. At a charge of +1, with one unpaired electron and 68% of the atoms' spin on one Al, three O and one Li, it has 4 O at 1.84 to 1.93 Å, where Li had 4 O at 1.93 to 2.03 Å. At a charge of 0, it has 4 O at 1.94 to 2.00 Å, where Li had 4 O at 1.93 to 2.03 Å.", "At a charge of +1 the defect can capture a hole from the valence-band top, which frees 5.01 eV. The atoms then move, by 2.0 amu^½ Å in mass-weighted distance, and give 1.89 eV to phonons, so the emission peaks at 3.12 eV. Of that relaxation, 0.50 eV is the correction for the cell's size, mostly for the ions' polarisation beyond it. The motion and its forces are only those within the cell. By the forces that set off that motion, the phonons' mean energy is 72 meV, and so the Huang–Rhys factor is 26. That makes the band 0.87 eV wide at half its height in the cold, and 0.93 eV at 300 K. The two states' parabolas cross 1.3 eV up, which is the classical barrier to capture without light. Any error in HSE06's gap passes into these energies. Stiff modes rule the phonons' mean energy, so the Huang–Rhys factor is a lower bound. The hole is taken from its band's edge, though by this method it first traps itself in this crystal, by 0.85 eV, which would lower the zero-phonon line by as much. In our tests in GaN, this method's emission peaks were 0.15 to 0.9 eV too low.", "No run was made at a negative charge, since the search stops where PBEsol shows no level of the defect's own for more electrons, so such a state isn't ruled out.", "O₂ is taken as no richer than at 1000 K and 1 bar, and all else is at 0 K. With the Fermi level less than 3.32 eV above the valence-band top its energy is below zero, so it would form until it had pushed the Fermi level back.", "The size correction reaches 1.6 eV, so the energy at a charge of +2 is less sure. Only the nearest neighbours are listed, so longer bonds may be left out. HSE06 often makes so wide a gap too narrow, by a few tenths of an eV or, in the widest, by over 2 eV, so levels may lie further from one edge or both than is given, and one just inside the true gap may be missed. The edges' error also passes into the formation energies of charged states, and of those with a shallow or localised carrier."], "on_the_method": {"known_error": "This sort of defect wasn't checked systematically, but donors' levels deeper than 0.1 eV were 0.4 eV from measured ones on average, and anion vacancies' 0.6 eV; formation energies were 0.5 eV off for Schottky and Frenkel pairs, nearly all in halides, and a like calculation of neutral oxygen vacancies was 0.8 eV off."}}, "run_times": {"this_property": ["Our DFT code, r²SCAN single point (80 atoms, 3×3×3 k-mesh): 9 s on 16 vCPUs (AMD EPYC).", "Our DFT code, HSE06 single point (80 atoms, 8 k-points): 1.8 min on 32 vCPUs (AMD EPYC).", "Our DFT code, r²SCAN single point with band energies (80 atoms, 36 k-points, bands at 4 k-points): 13 s on 16 vCPUs (AMD EPYC).", "Our DFT code, r²SCAN DFPT Γ-point phonons, permittivity and Born charges with their ground state (80 atoms, 3×3×3 k-mesh, further k-points of its own for the field's response): 3.8 min on 16 vCPUs (AMD EPYC).", "pydefect, finite-size charge corrections, 12 runs: 2 to 3 s each on 4 vCPUs (Intel Xeon), summing to 27 s.", "Its runs, timed or not, include those on the perfect crystal, and any on an element, but not those behind its hull of competing phases."]}}